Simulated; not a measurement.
{"formula": "LaMoO4F", "space_group": "P2_1/c", "property": "refractive index and optical absorption", "method": {"name": "r²SCAN by independent particles, moved to HSE06's gap, without excitons, local fields, phonons or spin–orbit coupling", "program": "dft", "known_error": "In our tests on 54 crystals with direct gaps over 1.2 eV, it missed the refractive index measured below the gap by 3% on average, while Abbe numbers were about a quarter too high, and absorption near the edge was often only half the measured."}, "notes": ["r²SCAN misplaces the f levels of La, so the transitions from or to them are unreliable.", "The onsets share the error of HSE06's gap. In our tests on 35 oxides of early transition metals to which it gave over 4 eV, HSE06's gap was always wider than the measured one, mostly an edge of absorption, by 1.0 eV on average.", "Coordinates of k are in the reciprocal axes of the conventional cell.", "The remaining notes are on the crystal's structure and ground state.", "In a wide-gap oxide of Ti, V, Nb, Ta, Mo or W, the gap in r²SCAN is typically 0 to 15% below the measured edge of absorption, by our tests."], "structure": {"cell": {"a": 5.408, "b": 12.803, "c": 6.997, "beta": 112.05}, "sites": [["La", "4e", 0.137, 0.0567, 0.2985], ["Mo", "4e", 0.4235, 0.141, 0.8697], ["O", "4e", 0.2014, 0.0677, 0.9571], ["O", "4e", 0.2762, 0.6525, 0.4218], ["O", "4e", 0.3085, 0.2325, 0.29], ["O", "4e", 0.4874, 0.0692, 0.6716], ["F", "4e", 0.0549, 0.598, 0.9619]], "relaxed_in": "r²SCAN", "starting_structure": "a guess, made by putting other elements into another crystal's structure, and relaxing or resizing it with learned potentials"}, "values": {"refractive_index_at_long_wavelengths": 1.91, "electronic_permittivity": 3.65, "refractive_index_at_589_nm": 1.95, "refractive_index_at_589_nm_by_polarisation": {"at 30° from a": 1.92, "at 52° from c": 1.96, "along b": 1.97}, "birefringence_at_long_wavelengths": 0.048, "birefringence_at_589_nm": 0.052, "abbe_number": 32, "onset_of_direct_absorption_at_1_per_μm_eV": 5.55, "onset_above_band_gap_eV": 0.09, "onset_of_direct_absorption_at_10_per_μm_eV": 5.6, "direct_absorption_at_589_nm_per_μm": 0, "efficiency_of_an_ideal_solar_cell_0.5_μm_thick_by_direct_absorption_percent": 0.0}, "ground_state": {"method": "r²SCAN", "program": "dft", "energy_above_hull_meV_per_atom": 9, "magnetic_order": "none"}, "notes_on_the_results": {"notes": ["Every transition is moved up by 1.09 eV, which makes the least direct gap 5.55 eV, as in HSE06. The band gap in HSE06 is 5.46 eV, and without phonons nothing is absorbed between the two.", "The transition across r²SCAN's least direct gap, at a point near k = (0.07, 0.06, −0.5), is weak: its Kane energy 2|p|²/m is 0.44 eV, as a mean over polarisations. That is summed over the 2 transitions within about 0.03 eV of the lowest. The first transition at that point whose mean Kane energy is 1 eV or more lies 0.30 eV higher. But absorption is strong just above that gap, so the transition across the least direct gap doesn't describe the edge.", "Up to 13 eV, the mean ε₂, smoothed by 0.1 eV, has peaks of 6.4 at 6.2 eV and 4.7 at 9.5 eV."]}, "run_times": {"this_property": ["HSE06 single point with band energies (28 atoms, 12 k-points, bands at 7 k-points): 31 s on 16 vCPUs (AMD EPYC).", "r²SCAN single point with independent-particle optics (28 atoms, 40 k-points, 272 bands, k·p interpolation between the k-points): 2.7 min on 4 vCPUs (AMD EPYC).", "r²SCAN single point with independent-particle optics (28 atoms, 40 k-points, 1 k-point for the optics, 120 empty bands): 19 s on 16 vCPUs (AMD EPYC).", "Together these used 24 vCPU-minutes."]}}